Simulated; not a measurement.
{"formula": "Ni5ZnSe", "space_group": "P4/mmm", "property": "Bader charges", "method": {"name": "r²SCAN, with Bader's analysis of the density", "program": "our DFT code", "known_error": "In our tests on over 100 crystals, our DFT code's and VASP's mean charges of an element differed by 0.01 e in the median, and by about 0.3 e at most, in perchlorates, where our DFT code's match a calculation with all the electrons."}, "notes": ["Sites are numbered by element in the order of the structure's list, and are given only where an element's atoms differ by 0.05 e or more.", "A Bader charge is not an oxidation state: in a salt it's usually smaller, and in an alloy it also counts how the atoms share the space.", "Our own script averages the atoms' charges, and gives any maximum of the density on a bond between two like atoms of a non-metal or metalloid to those atoms.", "Electrons between the atoms, as in an electride, count as an atom's unless the density has a maximum there."], "structure": {"cell": {"a": 3.582, "c": 6.555}, "sites": [["Ni", "1a", 0, 0, 0], ["Ni", "4i", 0, 0.5, 0.2655], ["Zn", "1c", 0.5, 0.5, 0], ["Se", "1b", 0, 0, 0.5]], "relaxed_in": "r²SCAN", "starting_structure": "a calculated one from the Alexandria database"}, "values": {"mean_charges_e": {"Ni": 0.03, "Zn": 0.33, "Se": -0.47}, "charges_of_unlike_sites_e": {"Ni1": -0.09, "Ni2": 0.06}, "mean_basin_volumes_Å3": {"Ni": 11.4, "Zn": 10.5, "Se": 16.5}}, "ground_state": {"method": "r²SCAN", "program": "our DFT code", "energy_above_hull_meV_per_atom": 132, "magnetic_order": "none"}, "run_times": {"this_property": ["Our DFT code, r²SCAN single point with Bader charges (7 atoms, 980 k-points): 35 s on 4 vCPUs (Intel Xeon)."]}}